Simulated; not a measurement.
{"formula": "CsNbB2O6", "space_group": "Pmn2_1", "property": "a calculation that gave no result", "of": "the paramagnet's gap, local moments and mass enhancement, from its d electrons' repulsion", "method": {"name": "DFT+DMFT, starting from the crystal as relaxed in r²SCAN", "program": "Quantum ESPRESSO 7.5", "settings": {"double_counting": "following", "kelvin": 600, "anion_u": true}, "in_general": "Dynamical mean-field theory solves open d shells' density–density repulsion by quantum Monte Carlo, without magnetic order, spin–orbit coupling or correlations between atoms. It starts from DFT, with a fixed U lowering anions' p levels. U is from linear response (±0.5 eV), and J 70% of the atom's. Gaps are mostly within 1 eV of measurement (Fe₂O₃'s is nearly doubled), γ within about threefold. Some Mott insulators stay metallic. Its bands are r²SCAN's, or PBEsol's if that loop fails, lets a d count run away or loses a high spin. In our tests its gaps on r²SCAN's and PBEsol's bands differed by up to about 0.8 eV, either way. On r²SCAN's its γ was lower in 9 of 10 metals, typically by 15%, and so further below measurement in 8. On r²SCAN's bands over a third of the high-spin oxides of Mn, Fe and Co didn't settle, and so got no values. On PBEsol's, the fluoride MnF₂'s gap is 2 to 4 eV too narrow. Quantum ESPRESSO gives the bands and U. TRIQS gives the orbitals and lattice sums, and w2dynamics the Monte Carlo, which TRIQS repeats. Our own scripts run the loop, fit the self-energy, and derive gaps, masses and γ."}, "notes": ["Its times may leave out other runs that it had begun."], "structure": {"cell": {"a": 7.579, "b": 3.996, "c": 9.766}, "sites": [["Cs", "2a", 0, 0.0305, 0], ["Nb", "2a", 0, 0.3859, 0.3897], ["B", "4b", 0.1632, 0.5111, 0.678], ["O", "2a", 0, 0.5346, 0.7439], ["O", "2a", 0, 0.937, 0.3889], ["O", "4b", 0.1765, 0.4408, 0.5429], ["O", "4b", 0.191, 0.4346, 0.2551]], "relaxed_in": "r²SCAN", "starting_structure": "a measured one from the Crystallography Open Database"}, "notes_on_the_results": {"notes": ["In PBEsol without spin, the d shell of Nb has under 0.25 states in the nearest 1.5 eV of the filled bands or of the empty ones. That is this method's cut-off, so it finds no open shell to correlate."]}, "run_times": {"this_calculation": ["Quantum ESPRESSO, PBEsol ground state with its orbital projections (20 atoms): 62 s on 16 vCPUs (Intel Xeon)."]}}